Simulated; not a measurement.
{"formula": "Nb5Fe6Al", "space_group": "Immm", "property": "orbital make-up of the electronic states", "method": {"name": "r²SCAN, with Löwdin's projections of the states", "program": "our DFT code", "known_error": "In our tests on 61 crystals, our DFT code and VASP agreed within 0.05 eV on a centre and 1 point on a share nine times in ten, but another choice of orbitals often changes a share by 10 to 60% of itself, and typically moves a centre by 0.1 eV, or by 0.3 for an early metal's d and 0.7 for a metal's p."}, "notes": ["Our DFT code projects the states on free atoms' orbitals, made orthogonal by Löwdin's method, and our own script averages over energy, so counts and shares are approximate.", "A shell's centre is the mean energy of the middle 80% of its filled states, over all its element's atoms, and its marks are the means around their 10% and 90% points. Its count includes its share of the bonds, so a formally empty shell has one too.", "Energies are from the Fermi level, and states are counted down to −12 eV, or −17 for Nb 4d and Al 3p. A shell may have gaps between its marks, so its centre is a mean and needn't be a level. Weight in a distant band can pull a mark far out, and the centre too.", "Densities of states are of both spins, and are converged to about 5%, except beside narrow peaks and in dips. Those at the Fermi level are averaged over about 0.1 eV, so beside a steep edge they take in its tail.", "The rest of the states lies in shells that aren't named, such as most elements' outer s, or in no orbital, as between the atoms. Most metals' empty p shells aren't projected on, so their neighbours' counts and shares take in part of that weight.", "The remaining notes are on the crystal's structure and ground state.", "r²SCAN puts the magnetic metals Cr, Fe and Co too low in energy beside many of their compounds, so one that has been made can seem unstable, most of all where that element is among its competing phases.", "r²SCAN can give a metal moments that are too large, or that the real one lacks, and can choose the wrong order."], "values": {"filled_shells": {"Nb 4d": {"electrons_per_atom": 4.3, "centre_eV": -2.68, "lower_mark_eV": -4.6, "upper_mark_eV": -0.8}, "Fe 3d": {"electrons_per_atom": 6.8, "centre_eV": -2.17, "lower_mark_eV": -3.9, "upper_mark_eV": -0.7}, "Al 3p": {"electrons_per_atom": 2.5, "centre_eV": -3.4, "lower_mark_eV": -5.5, "upper_mark_eV": -0.9}}, "states_at_the_fermi_level_per_eV_per_atom": 0.71, "mean_states_per_eV_per_atom_in_ranges_from_the_fermi_level": {"−1.5 to 0 eV": 1.06, "−0.3 to 0 eV": 0.69, "0 to 0.3 eV": 0.8, "0 to 1.5 eV": 0.75}, "shares_at_the_fermi_level_percent": {"Nb 4d": 42, "Fe 3d": 42, "Al 3p": 4, "the rest": 13}, "states_at_the_fermi_level_per_eV_per_atom_of_its_element": {"Nb 4d": 0.71, "Fe 3d": 0.59, "Al 3p": 0.32}}, "structure": {"cell": {"a": 4.335, "b": 5.961, "c": 13.135}, "sites": [["Nb", "2a", 0, 0, 0], ["Nb", "4i", 0, 0, 0.3397], ["Nb", "4j", 0.5, 0, 0.1688], ["Fe", "4h", 0, 0.252, 0.5], ["Fe", "8l", 0, 0.2501, 0.166], ["Al", "2d", 0.5, 0, 0.5]], "relaxed_in": "r²SCAN", "starting_structure": "a guess, made by putting other elements into a known structure and scaling its cell"}, "ground_state": {"method": "r²SCAN", "program": "our DFT code", "energy_above_hull_meV_per_atom": 102, "magnetic_order": "antiferromagnetic"}, "notes_on_the_results": {"notes": ["Within 1.5 eV of the Fermi level the density of states, per eV and atom and averaged over about 0.1 eV, is highest (1.64) at the lower end of that range. Within 1.5 eV of the Fermi level it is lowest (0.52) at +0.95 eV."]}, "run_times": {"this_property": ["Our DFT code, r²SCAN single point with density of states (24 atoms, 144 k-points, 825-point k-mesh for the density of states, spin-polarised): 4.0 min on 16 vCPUs (Intel Xeon)."]}}